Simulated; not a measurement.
{"property": "hyperfine couplings of a paramagnetic defect, as ESR and ENDOR would see them", "host": "zircon, ZrSiO₄", "formula": "ZrSiO4", "defect": "N on a site of O", "symbol": "N_O", "charge": 3, "spin_S": "1", "method": "Every coupling is calculated by DFT, and not measured, in the plane-wave PAW program VASP 6.6.1 (a patched build), with the tensors as in Szász, Hornos, Marsman and Gali (Phys. Rev. B 88, 075202). Each is under its method's name: the screened hybrid HSE06; DD-PBE0, an unscreened hybrid with a share of 1/ε∞ = 0.257 of exact exchange (with ε∞ from r²SCAN in our DFT code); the meta-GGA r²SCAN; or the GGA PBEsol. With less exact exchange a trapped carrier tends to spread further. The cell has 180 sites, on r²SCAN's lattice from our DFT code, with the Γ point alone, a cutoff of 400 eV and the PAW files N, O, Si_GW and Zr_sv_GW. The starting structure and the spin came from an earlier search over sites, shapes and spins, in r²SCAN and HSE06 in our DFT code. HSE06 relaxed it at that spin, aiming at forces under 0.05 eV/Å. Each method was then made self-consistent at that one structure and spin, from HSE06's orbitals. The contact term includes VASP's perturbative term for the core's polarisation at N and O, which VASP finds with a GGA's potential in every method. It leaves out the frozen core's polarisation at Si and Zr. The calculation is scalar-relativistic, with no spin–orbit coupling, and so has no g shift and no orbital term. It has no vibrations either. Nuclear spins, moments and abundances are from EasySpin's table, after Stone (IAEA INDC(NDS)-0658 and 0650).", "lab_check": "For nuclei other than transition-metal guests' own, the method passed its check against 73 measured couplings of 45 centres: HSE06's median error in a coupling's size was 7%, with 65 within 30%. DD-PBE0's was 7%, r²SCAN's 10% and PBEsol's 19%. HSE06's median error in 16 measured quadrupole couplings' sizes was 8%, and 58 of 71 centres had the point group of their source's model. Signs weren't checked, and many of the measured values were read from abstracts or from others' tables. Another 8 measured centres have no finished calculation.", "known_error": "In tests in HSE06 on a few centres, the largest coupling of the atom with the most spin changed by up to 7% in a cell twice as large (5 centres, in SiC, AlN, Si₃N₄ and HfO₂), by up to 3% with a higher cutoff and finer grids (9 centres), and by under 1% when relaxed further (10). In the first two of those tests, weaker couplings changed by up to 11% and 6%. All of those were at the Γ point. For five more centres in smaller cells of InGaZnO₄, In₂O₃ and ZnO, three of them at a mean-value point, the higher cutoff and finer grids changed none by over 4%. In narrower gaps the spin reaches further, and the errors are larger: for Se⁺ in Si, in PBEsol, 512 sites on a mesh changed the nearest Si's coupling by about 20%, and a weaker one by over a factor of two. Each PAW file was tested on a few small radicals or free ions, against all-electron X2C in PySCF in the same functional, with the coupling's operator by our own code. Each isotope below has VASP's error in a for the worst test with s-like spin, and for the worst with pure p or d spin, whose a comes from polarisation alone, where there was such a test. Those errors are percentages of the all-electron HSE06 value, and a positive one lies on the side away from zero. With p or d spin, much of r²SCAN's and PBEsol's difference from HSE06 in a is this error in the core's treatment, so b and the atoms' spins compare the functionals more fairly. The field gradients weren't tested in that way. Quadrupole couplings of B, Zn, Ga, Ge and In may be somewhat off. Searching 61 defects again, with three times the random moves, found a lower state at 7 of their 183 stable charges (4%).", "definitions": "Couplings are for H = S·A·I, with the state's whole spin S, and include the sign of the isotope's magnetic moment. The isotropic part a is the contact term. The axial part b is half of the dipolar principal value of largest size, so an axial tensor has a + 2b along its axis and a − b across it. At g = 2, 28.0 MHz splits a line by 1 mT. Vzz is the electric field gradient's principal value of largest size, and η is |Vxx − Vyy|/|Vzz|. In the methods other than HSE06, b and Vzz are from the principal values whose axes lie nearest to HSE06's. An atom's spin is the net spin, in electrons, of all the space that is nearer to it than to any other atom, so a vacancy's is shared among its neighbours. The parts by angular momentum are those within its PAW sphere, which misses much of a diffuse orbital and can take in some of a neighbour's. Places are in Å from the defect's middle. They and the axes are in the Cartesian frame of the primitive cell below. A small v is a vacancy.", "notes": ["In the search this charge was never the lowest, at any Fermi level in the gap, so it would be seen only out of equilibrium, as after light or irradiation.", "The search met a lower state, at this charge or another, in which the host had rearranged further or another defect had formed. That state wasn't taken as a start.", "A small a of Zr is rough, and wasn't used in finding the point group. The couplings were calculated with VASP's fine grid doubled. "], "structure_in_HSE06": {"in_words": "One N lies 0.81 Å from a 3-fold site of O, with 1 O at 1.29 Å and 2 Zr at 2.54 to 2.89 Å. Of the host's other atoms, these have drawn together: Si–O from 3.31 to 1.68 Å. Of the host's other atoms, these have drawn apart: O–Zr from 2.27 to 3.35 Å.", "atoms_as_element_x_y_z_spin": ["N 0.00 0.00 0.00 1.50", "O 0.37 0.76 0.98 0.30", "Si -0.88 2.01 0.99 0.02", "O 0.60 -2.24 1.01 0.05", "Zr -0.62 -2.29 -0.90 0.00", "O -0.75 2.49 -0.51 0.02", "O 1.42 1.18 -1.98 0.02", "O 2.75 -0.04 0.15 0.01", "O -1.97 1.10 1.69 0.01", "Zr -0.63 1.26 -2.52 0.01", "O 1.45 -2.15 -1.32 0.01", "O -0.63 -0.90 -2.72 0.00", "O -1.81 -2.11 0.97 0.01", "O -0.39 2.88 2.34 0.00"]}, "spin_on_all_atoms_by_element": {"HSE06": {"N": 1.5, "O": 0.46, "Si": 0.02, "Zr": 0.02}, "DD-PBE0": {"N": 1.51, "O": 0.46, "Si": 0.02, "Zr": 0.02}, "r²SCAN": {"N": 1.48, "O": 0.48, "Si": 0.02, "Zr": 0.02}, "PBEsol": {"N": 1.39, "O": 0.55, "Si": 0.03, "Zr": 0.04}}, "isotopes": {"¹⁴N": {"I": "1", "γ/2π_MHz/T": 3.078, "Q_barn": 0.02044, "natural_abundance_percent": 99.632, "tests_on_radicals": {"with s-like spin": {"all_electron_a_in_HSE06_MHz": 127, "VASP's_error_percent": {"HSE06": 2, "r²SCAN": 13, "PBEsol": 5}}, "with pure p spin": {"all_electron_a_in_HSE06_MHz": 26.2, "VASP's_error_percent": {"HSE06": 6, "r²SCAN": 67, "PBEsol": 22}}, "VASP's_error_in_b_in_HSE06_percent": 3}}, "¹⁷O": {"I": "5/2", "γ/2π_MHz/T": -5.774, "Q_barn": -0.0256, "natural_abundance_percent": 0.038, "tests_on_radicals": {"with s-like spin": {"all_electron_a_in_HSE06_MHz": -275, "VASP's_error_percent": {"HSE06": 3, "r²SCAN": 15, "PBEsol": 6}}, "with pure p spin": {"all_electron_a_in_HSE06_MHz": -58.8, "VASP's_error_percent": {"HSE06": 5, "r²SCAN": 69, "PBEsol": 19}}, "VASP's_error_in_b_in_HSE06_percent": 2}}, "²⁹Si": {"I": "1/2", "γ/2π_MHz/T": -8.465, "natural_abundance_percent": 4.6832, "tests_on_radicals": {"with s-like spin": {"all_electron_a_in_HSE06_MHz": -416, "VASP's_error_percent": {"HSE06": 1, "r²SCAN": -5, "PBEsol": 2}}, "with pure p spin": {"all_electron_a_in_HSE06_MHz": -145, "VASP's_error_percent": {"HSE06": 3, "r²SCAN": -15, "PBEsol": 8}}, "VASP's_error_in_b_in_HSE06_percent": -1}}, "⁹¹Zr": {"I": "5/2", "γ/2π_MHz/T": -3.975, "Q_barn": -0.176, "natural_abundance_percent": 11.22, "tests_on_radicals": {"with pure d spin": {"all_electron_a_in_HSE06_MHz": 241, "VASP's_error_percent": {"HSE06": 16, "r²SCAN": 58}}, "with s-like spin": {"all_electron_a_in_HSE06_MHz": -255, "VASP's_error_percent": {"HSE06": -12, "r²SCAN": -9, "PBEsol": -10}}, "VASP's_error_in_b_in_HSE06_percent": 0}}}, "about_the_shells": "No symmetry was imposed on the runs. The approximate point group has those of the crystal's operations that keep the nearby atoms within 0.07 Å (0.2 Å in a flexible network, if its bonds match), and the main spins and their couplings within 15%, in HSE06 or on a mesh if one was run. Spins and tensors are averaged over it, since the supercell and its k-point often have less symmetry than the defect. Where they split like nuclei by more than that, the group found is too low. A shell is the nuclei of one element that lie about as far from the defect's middle and whose principal values match within about 5% of the largest, by symmetry or by chance. Its values are their mean, and its place, neighbours and axis are those of one of them. Only the defect's own atoms, those with the most spin and the most strongly coupled are given, and none that lies nearly as close to the defect's image in the next cell. The values are for one frozen structure, whose spin can be gathered on fewer atoms than ESR finds. A real centre that hops or tunnels between like distortions shows their average, and one on another of the host's sites may differ.", "approximate_point_group": "C1", "shells": [{"nucleus": "¹⁴N", "count": 1, "role": "the defect's own and the one with the most spin in HSE06", "place_Å": "0.00 0.00 0.00", "neighbours": "1 O at 1.29 Å and 2 Zr at 2.54 to 2.89 Å", "spin_on_each_atom": {"HSE06": 1.504, "DD-PBE0": 1.507, "r²SCAN": 1.477, "PBEsol": 1.388}, "spin_in_its_sphere_in_HSE06": {"s": 0.04, "p": 1.04}, "isotropic_a_MHz": {"HSE06": 29.7, "DD-PBE0": 29.9, "r²SCAN": 51.5, "PBEsol": 19.8}, "core's_part_of_a_in_HSE06_MHz": -41.8, "axial_b_MHz": {"HSE06": -21.8, "DD-PBE0": -21.9, "r²SCAN": -21.9, "PBEsol": -19.6}, "principal_values_in_HSE06_MHz": [53.9, 49.3, -13.9], "axis_of_b_in_HSE06": "0.31 0.58 0.75", "quadrupole_coupling_eQVzz/h_MHz": {"HSE06": 2.41, "DD-PBE0": 2.4, "r²SCAN": 2.66, "PBEsol": 2.66}, "η_in_HSE06": 0.48}, {"nucleus": "¹⁷O", "count": 1, "place_Å": "0.37 0.76 0.98", "from_the_nearest_atom_with_the_most_spin_Å": 1.29, "neighbours": "1 N at 1.29 Å, 1 Si at 1.77 Å and 1 Zr at 2.71 Å", "spin_on_each_atom": {"HSE06": 0.302, "DD-PBE0": 0.301, "r²SCAN": 0.303, "PBEsol": 0.321}, "spin_in_its_sphere_in_HSE06": {"s": 0.005, "p": 0.219}, "isotropic_a_MHz": {"HSE06": -18.0, "DD-PBE0": -18.0, "r²SCAN": -27.7, "PBEsol": -8.43}, "core's_part_of_a_in_HSE06_MHz": 21.1, "axial_b_MHz": {"HSE06": 13.9, "DD-PBE0": 13.8, "r²SCAN": 13.8, "PBEsol": 13.8}, "principal_values_in_HSE06_MHz": [-42.3, -21.4, 9.71], "axis_of_b_in_HSE06": "0.20 0.69 0.70", "quadrupole_coupling_eQVzz/h_MHz": {"HSE06": -9.77, "DD-PBE0": -9.81, "r²SCAN": -9.69, "PBEsol": -8.88}, "η_in_HSE06": 0.47}, {"nucleus": "²⁹Si", "count": 1, "place_Å": "-0.88 2.01 0.99", "from_the_nearest_atom_with_the_most_spin_Å": 2.41, "neighbours": "4 O at 1.58 to 1.77 Å", "spin_on_each_atom": {"HSE06": 0.019, "DD-PBE0": 0.019, "r²SCAN": 0.019, "PBEsol": 0.023}, "spin_in_its_sphere_in_HSE06": {"s": 0.005, "p": 0.008, "d": 0.005}, "isotropic_a_MHz": {"HSE06": -21.3, "DD-PBE0": -21.3, "r²SCAN": -23.1, "PBEsol": -24.0}, "axial_b_MHz": {"HSE06": -2.37, "DD-PBE0": -2.37, "r²SCAN": -2.37, "PBEsol": -2.53}, "principal_values_in_HSE06_MHz": [-26.0, -19.0, -18.7], "axis_of_b_in_HSE06": "0.75 -0.66 -0.05"}, {"nucleus": "¹⁷O", "count": 1, "place_Å": "0.60 -2.24 1.01", "from_the_nearest_atom_with_the_most_spin_Å": 2.53, "neighbours": "1 Si at 1.62 Å and 2 Zr at 2.16 to 2.27 Å", "spin_on_each_atom": {"HSE06": 0.05, "DD-PBE0": 0.05, "r²SCAN": 0.057, "PBEsol": 0.068}, "spin_in_its_sphere_in_HSE06": {"s": 0.002, "p": 0.043}, "isotropic_a_MHz": {"HSE06": -8.42, "DD-PBE0": -8.42, "r²SCAN": -9.8, "PBEsol": -7.31}, "core's_part_of_a_in_HSE06_MHz": 3.59, "axial_b_MHz": {"HSE06": -4.68, "DD-PBE0": -4.63, "r²SCAN": -5.27, "PBEsol": -5.76}, "principal_values_in_HSE06_MHz": [-17.8, -3.76, -3.73], "axis_of_b_in_HSE06": "-0.21 0.90 -0.38", "quadrupole_coupling_eQVzz/h_MHz": {"HSE06": -2.62, "DD-PBE0": -2.63, "r²SCAN": -2.41, "PBEsol": -2.25}, "η_in_HSE06": 0.73}, {"nucleus": "¹⁷O", "count": 1, "place_Å": "1.42 1.18 -1.98", "from_the_nearest_atom_with_the_most_spin_Å": 2.7, "neighbours": "1 Si at 1.63 Å and 2 Zr at 2.12 to 2.35 Å", "spin_on_each_atom": {"HSE06": 0.024, "DD-PBE0": 0.024, "r²SCAN": 0.027, "PBEsol": 0.031}, "spin_in_its_sphere_in_HSE06": {"s": 0.001, "p": 0.018}, "isotropic_a_MHz": {"HSE06": -4.43, "DD-PBE0": -4.44, "r²SCAN": -5.22, "PBEsol": -4.12}, "core's_part_of_a_in_HSE06_MHz": 1.54, "axial_b_MHz": {"HSE06": -2.26, "DD-PBE0": -2.25, "r²SCAN": -2.54, "PBEsol": -2.6}, "principal_values_in_HSE06_MHz": [-8.95, -2.22, -2.13], "axis_of_b_in_HSE06": "-0.53 -0.52 0.67", "quadrupole_coupling_eQVzz/h_MHz": {"HSE06": -2.97, "DD-PBE0": -2.97, "r²SCAN": -2.76, "PBEsol": -2.64}, "η_in_HSE06": 0.83}, {"nucleus": "¹⁷O", "count": 1, "place_Å": "-1.81 -2.11 0.97", "from_the_nearest_atom_with_the_most_spin_Å": 2.95, "neighbours": "1 Si at 1.63 Å and 2 Zr at 2.17 to 2.23 Å", "spin_on_each_atom": {"HSE06": 0.014, "DD-PBE0": 0.014, "r²SCAN": 0.016, "PBEsol": 0.019}, "spin_in_its_sphere_in_HSE06": {"s": 0.001, "p": 0.011}, "isotropic_a_MHz": {"HSE06": -1.96, "DD-PBE0": -1.96, "r²SCAN": -2.42, "PBEsol": -1.88}, "core's_part_of_a_in_HSE06_MHz": 0.93, "axial_b_MHz": {"HSE06": -1.41, "DD-PBE0": -1.4, "r²SCAN": -1.59, "PBEsol": -1.67}, "principal_values_in_HSE06_MHz": [-4.78, -0.6, -0.5], "axis_of_b_in_HSE06": "0.41 0.86 -0.30", "quadrupole_coupling_eQVzz/h_MHz": {"HSE06": -2.49, "DD-PBE0": -2.49, "r²SCAN": -2.29, "PBEsol": -2.23}, "η_in_HSE06": 0.81}, {"nucleus": "¹⁷O", "count": 1, "place_Å": "1.45 -2.15 -1.32", "from_the_nearest_atom_with_the_most_spin_Å": 2.91, "neighbours": "1 Si at 1.63 Å and 2 Zr at 2.12 to 2.27 Å", "spin_on_each_atom": {"HSE06": 0.009, "DD-PBE0": 0.009, "r²SCAN": 0.011, "PBEsol": 0.013}, "spin_in_its_sphere_in_HSE06": {"p": 0.007}, "isotropic_a_MHz": {"HSE06": -1.72, "DD-PBE0": -1.71, "r²SCAN": -1.95, "PBEsol": -1.62}, "core's_part_of_a_in_HSE06_MHz": 0.61, "axial_b_MHz": {"HSE06": -1.04, "DD-PBE0": -1.04, "r²SCAN": -1.16, "PBEsol": -1.26}, "principal_values_in_HSE06_MHz": [-3.81, -0.75, -0.6], "axis_of_b_in_HSE06": "-0.37 0.87 0.32", "quadrupole_coupling_eQVzz/h_MHz": {"HSE06": -2.79, "DD-PBE0": -2.79, "r²SCAN": -2.59, "PBEsol": -2.48}, "η_in_HSE06": 0.75}, {"nucleus": "⁹¹Zr", "count": 1, "place_Å": "2.84 1.16 2.03", "from_the_nearest_atom_with_the_most_spin_Å": 3.68, "neighbours": "8 O at 2.02 to 2.71 Å", "spin_on_each_atom": {"HSE06": 0.006, "DD-PBE0": 0.006, "r²SCAN": 0.007, "PBEsol": 0.009}, "spin_in_its_sphere_in_HSE06": {"p": 0.001, "d": 0.003}, "isotropic_a_MHz": {"HSE06": -1.05, "DD-PBE0": -0.98, "r²SCAN": -1.07, "PBEsol": -1.67}, "axial_b_MHz": {"HSE06": -0.58, "DD-PBE0": -0.57, "r²SCAN": -0.62, "PBEsol": -0.71}, "principal_values_in_HSE06_MHz": [-2.2, -0.55, -0.39], "axis_of_b_in_HSE06": "0.96 0.10 0.25", "quadrupole_coupling_eQVzz/h_MHz": {"HSE06": -50.8, "DD-PBE0": -50.9, "r²SCAN": -50.6, "PBEsol": -49.3}, "η_in_HSE06": 0.25}], "zero_field_splitting": {"about": "It's for H = D(Sz² − S(S+1)/3) + E(Sx² − Sy²), and has only the electrons' magnetic dipole interaction, in one spin-polarised determinant. That leaves out spin–orbit coupling, which matters beside heavier atoms, or where two spins share one atom or a diatomic. It isn't corrected for spin contamination, which can change it by tens of per cent. A D or an E under about 150 MHz can be wholly the supercell's, and where E is near D/3, D's sign means little. Unless symmetry makes it zero, a small E beside a large D is rough, and is given only as a bound. It missed its check against 8 measured centres in diamond, SiC and h-BN: HSE06's median error in D's size was 42%, with 6 too large, and PBEsol's was 23%.", "D_MHz": {"HSE06": 45480, "DD-PBE0": 45720, "r²SCAN": 46179, "PBEsol": 36799}, "size_of_E_MHz": {"HSE06": "under 590", "DD-PBE0": "under 590", "r²SCAN": "under 640", "PBEsol": "under 470"}, "axis_in_HSE06": "0.30 0.59 0.75"}, "agreement_between_methods": {"about": "Each is against HSE06. The overlap is 1 − Σ|s − s′|/Σ(|s| + |s′|) over all atoms, and is 1 where their spins are the same. The counts and the mean are over the shells above that have a principal value of 5 MHz or more in HSE06, and the mean is of the changes' sizes, in the principal value whose axis lies nearest to that of HSE06's largest. DD-PBE0 has nearly HSE06's share of exact exchange in this host, so their agreement is little test.", "DD-PBE0": {"overlap_of_the_atoms'_spins": 1.0, "shells_with_the_same_sign_of_a": "5 of 5", "same_strongest_shell": true, "mean_change_in_the_largest_principal_value_percent": 0}, "r²SCAN": {"overlap_of_the_atoms'_spins": 0.99, "shells_with_the_same_sign_of_a": "5 of 5", "same_strongest_shell": true, "mean_change_in_the_largest_principal_value_percent": 20}, "PBEsol": {"overlap_of_the_atoms'_spins": 0.94, "shells_with_the_same_sign_of_a": "5 of 5", "same_strongest_shell": true, "mean_change_in_the_largest_principal_value_percent": 13}}, "host_crystal": {"space_group": "I4_1/amd", "primitive_cell_Å": ["3.3114 3.3114 2.9940", "-3.3114 -3.3114 2.9940", "3.3114 -3.3114 -2.9940"], "supercell_matrix": [[-3, -2, -2], [2, 0, -1], [0, -1, 2]], "nearest_image_Å": 13.8}, "run_times": ["a rough start in PBEsol or PBEsol+U, an HSE06 relaxation, and the couplings in HSE06 and then in the three other methods, in VASP (180 atoms): 23,234 s on 16 vCPUs (AMD EPYC)."]}